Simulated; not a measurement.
{"formula": "Na4SmDy3S8", "space_group": "R-3m", "property": "effective masses", "method": {"name": "r²SCAN without spin–orbit coupling or phonons, as the bare bands' conductivity masses, averaged over each edge's carriers at 300 K", "program": "Our DFT code and BoltzTraP2 26.3.1", "known_error": "We have no test with 4f electrons in the core, and in our tests against HSE06 with spin–orbit coupling, r²SCAN's mean masses were 8% off for the electrons of 12 semiconductors and 13% off for the holes of nine, which were mostly too light."}, "notes": ["A carrier's mass is the harmonic mean over directions.", "The distance to the next band is the least at one k-point, among the states within 0.1 eV of the edge.", "Real 4f levels, which are left out, can lie within the gap, and then take the place of a band edge.", "Spin–orbit coupling splits a degenerate valence top, and can make the holes' density-of-states mass lighter.", "The calculated cell is nearly 4 copies of a smaller one. That folds the bands, so the next band can be the same one, brought from another wavevector.", "The remaining notes are on the crystal's structure and ground state.", "Sm and Dy are calculated as trivalent, with their 4f electrons held in the core, so those moments and levels are left out. Their PAW files are pslibrary's, regenerated with an added f projector that was set by agreement with VASP.", "Sm's empty 4f level may really lie below the conduction band, and narrow the gap.", "The gap in r²SCAN is usually too narrow, unless a real 4f level lies inside it."], "structure": {"cell": {"a": 7.987, "c": 19.86}, "sites": [["Na", "3a", 0, 0, 0], ["Na", "9e", 0.5, 0, 0], ["Sm", "3b", 0, 0, 0.5], ["Dy", "9d", 0.5, 0, 0.5], ["S", "6c", 0, 0, 0.2425], ["S", "18h", 0.1642, 0.8358, 0.09]], "relaxed_in": "r²SCAN", "starting_structure": "a calculated one from the Alexandria database"}, "values": {"electron_mass_mₑ": 0.59, "electron_masses_by_direction_mₑ": {"in the ab plane": 0.53, "along c": 0.76}, "electron_density_of_states_mass_mₑ": 1.2, "effective_density_of_conduction_states_at_300_K_per_cm3": 3.2e+19, "distance_to_the_next_conduction_band_eV": 0.0, "hole_mass_mₑ": 1.1, "hole_masses_by_direction_mₑ": {"in the ab plane": 0.9, "along c": 2.0}, "hole_density_of_states_mass_mₑ": 2.2, "effective_density_of_valence_states_at_300_K_per_cm3": 8.3e+19, "distance_to_the_next_valence_band_eV": 0.0}, "ground_state": {"method": "r²SCAN", "program": "our DFT code", "energy_above_hull_meV_per_atom": 2, "magnetic_order_without_4f_moments": "none"}, "notes_on_the_results": {"notes": ["Two bands meet at the conduction bottom, to within 5 meV.", "Two bands meet at the valence top, to within 5 meV."]}, "run_times": {"this_property": ["Our DFT code, r²SCAN single point with band energies, 2 runs (16 atoms, 3×3×3 k-mesh): 14 s (bands at 28 k-points) and 14 s (bands at 1 k-point) on 4 vCPUs (Intel Xeon).", "Our DFT code, r²SCAN single point with band energies, 5 runs (16 atoms, 3×3×3 k-mesh): from 7 s (bands at 163 k-points) to 26 s (bands at 320 k-points) on 16 vCPUs, summing to 75 s.", "BoltzTraP2, band interpolation and Boltzmann transport (16 atoms, 6 bands, 525 irreducible k-points): 17 s on 4 vCPUs (AMD EPYC).", "Together these used 23 vCPU-minutes."]}}